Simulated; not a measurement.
{"material": "amorphous SiO₂/largely crystalline HfO₂ with an oxide layer of 75% V and 25% Ca", "family": "dipole layers between amorphous silica and largely crystalline hafnia", "design": {"dopant": "Ca", "codopant": "V", "share": 75}, "added_cations_1e14_per_cm2": {"Ca": 1.81, "V": 5.44}, "method": "Learned potentials made this structure. NEP89 quenched the two films, and PET-MAD relaxed them, and then, with every mass set to 25 u, melted the middle of the stack at 5000 K, held it at 3200 K for 4.5 ps, cooled it to 1400 K in 9 ps and then to 100 K, and relaxed it. r²SCAN at 500 eV (PAW, Γ point, dipole correction) then relaxed it for up to 12 steps, towards 0.12 eV/Å. Atoms tagged 0 stayed where the potentials put them, and those tagged 2 moved as one body. The undoped stacks' and crystalline oxides' values were calculated beforehand in the DFT code, with the same PAW files. A threshold shift is the vacuum step of a blank, which is the same stack with a layer of HfO₂, less this stack's.", "check_against_measurements": "This method missed its check: for six elements, differences between mean shifts were 0.32 V off, where 0.25 was allowed and predicting no change gives 0.44. That supports a large change's direction, and not its size. The other quantities are unchecked. No measured shift was compared for Ca. No measured shift was compared for V.", "limits": "There is no silicon channel, gate metal or fixed charge, and the layer was put at the interface by hand. The potentials have no explicit long-range electrostatics. PET-MAD's energies favour large dipoles more than r²SCAN's do, so it probably exaggerates differences between layers. The slab's free faces can set its gap. The melt's height is fixed by an assumed volume for each oxide, which the added thickness mostly repeats.", "note": "This is one small glass. Its step scatters from glass to glass by 0.6 to 1.2 V, depending on the layer, so only the mean of many is a prediction. A state's shares are as the DFT code divides it among the atoms, and another division would give other shares.", "zero_of_the_shifts": "The blank only adds HfO₂ to HfO₂, which should shift nothing, yet its vacuum step lies 0.26 ± 0.05 V from that of the stack with no layer, for an unknown cause. So the zero of these shifts is unsure by about that much, and those from the blank were mostly more negative than the measured ones.", "threshold_shift_of_all_cells_V": {"mean": -0.392, "standard_error": 0.072, "cells": 125, "mean_from_the_stack_with_no_layer": -0.116}, "r2SCAN": {"vacuum_step_hafnia_less_silica_eV": -0.634, "slab_gap_eV": 2.334, "highest_filled_state_shares": {"O": 0.95, "Si": 0.0, "Hf": 0.05, "V": 0.0, "Ca": 0.0}, "lowest_empty_state_shares": {"O": 0.27, "Si": 0.0, "Hf": 0.01, "V": 0.71, "Ca": 0.01}, "threshold_shift_V": -1.043, "largest_force_left_eV_per_angstrom": 0.097, "dopants": {"Ca": {"effective_coordination_number": 5.25, "oxygen_bond_angstrom": 2.336, "share_of_its_oxygens_on_Si": 0.08, "share_of_its_oxygens_on_Hf": 0.33}, "V": {"effective_coordination_number": 3.69, "oxygen_bond_angstrom": 1.703, "share_of_its_oxygens_on_Si": 0.0, "share_of_its_oxygens_on_Hf": 0.5}}, "Si_O_Si_bridges": 48, "oxygens_on_one_Si": 0, "O_O_bonds": 0}, "structure_from_the_learned_potentials": {"cell_angstrom": [10.5, 10.5, 30.0], "elements": "O O O O Si O O Si Si Si O O Si O O O O Si Si O O O O O Si Si O Si O O O O O Si Si Si O Si Si Si Si O O O O O O Si O O O O O O O O O O Si Si Si O O Si O O Si O O O Si O O O Hf O O Hf O O O Hf O O Hf O Hf Hf O O O O Hf Hf Hf O O O Hf Hf O O O O O O O Hf Hf Hf Hf O O Hf Hf O O O O Hf O O Hf Hf O Hf O Hf O O O Hf O O O O O O Hf O O O O O O O O O O O O O O O O V V Ca O O O V V O V V O O Ca", "tags": "0100101111100111011011101001101010000000011100100110101000010000011011102121121212222122211211122112222222111111122211111211211212121212222212111111111111111111111111111", "positions_angstrom": [[6.782, 2.084, 7.591], [9.531, 8.411, 10.571], [2.41, 1.189, 8.388], [6.141, 0.869, 5.351], [1.282, 6.449, 12.102], [6.708, 7.78, 6.619], [5.463, 7.347, 12.406], [10.494, 0.93, 11.592], [10.388, 5.297, 9.862], [6.602, 8.422, 11.952], [2.512, 3.144, 11.994], [4.824, 8.987, 5.472], [7.979, 6.825, 7.038], [4.969, 2.059, 12.063], [4.563, 6.108, 10.15], [0.942, 6.362, 10.514], [10.348, 5.186, 8.273], [2.508, 0.308, 9.782], [8.452, 7.374, 9.926], [9.706, 1.882, 7.993], [1.417, 0.774, 10.863], [1.695, 7.516, 16.829], [8.903, 5.86, 10.336], [5.014, 4.557, 7.788], [5.282, 0.706, 11.202], [10.426, 5.354, 6.657], [1.465, 5.712, 6.206], [0.958, 3.573, 11.963], [2.19, 9.28, 9.375], [2.702, 5.34, 8.483], [0.326, 3.872, 10.478], [10.083, 3.88, 6.101], [0.15, 3.0, 16.16], [9.359, 0.531, 8.828], [7.016, 2.098, 5.978], [4.957, 0.007, 6.079], [5.346, 5.989, 5.529], [6.513, 0.741, 8.448], [1.21, 9.049, 8.111], [5.143, 7.518, 6.139], [9.977, 2.309, 6.447], [7.02, 7.87, 10.481], [9.092, 1.458, 14.444], [0.875, 5.002, 12.766], [9.336, 6.486, 6.162], [7.905, 10.429, 8.466], [3.907, 0.228, 10.54], [2.366, 6.455, 7.356], [0.948, 1.643, 6.112], [6.007, 9.946, 11.976], [6.214, 1.146, 9.966], [7.331, 5.355, 7.227], [0.274, 7.59, 12.759], [8.602, 1.874, 5.638], [4.114, 3.56, 10.022], [1.222, 7.476, 7.902], [6.362, 3.542, 5.578], [3.753, 7.246, 7.002], [2.174, 0.802, 6.792], [4.386, 6.269, 11.787], [5.979, 4.816, 6.508], [10.334, 9.829, 8.387], [5.356, 10.391, 7.677], [4.13, 4.898, 9.104], [1.809, 9.721, 6.764], [2.874, 6.76, 12.214], [4.07, 3.361, 11.651], [3.577, 0.885, 5.972], [9.391, 0.908, 10.403], [4.606, 4.741, 12.346], [9.658, 8.606, 12.15], [8.545, 7.534, 8.357], [7.572, 5.608, 22.822], [3.204, 2.333, 18.726], [2.32, 6.727, 23.119], [6.046, 7.413, 17.433], [7.872, 1.91, 18.879], [9.322, 1.476, 23.12], [9.346, 9.521, 20.467], [7.57, 8.134, 22.63], [9.337, 6.97, 21.032], [4.07, 4.144, 24.219], [4.062, 2.887, 22.636], [5.821, 8.1, 24.582], [2.32, 1.479, 23.12], [2.295, 7.007, 21.012], [5.822, 6.726, 23.114], [4.07, 9.393, 24.217], [2.323, 5.293, 24.649], [9.363, 1.659, 20.961], [3.928, 7.084, 18.975], [0.568, 8.134, 22.633], [2.378, 5.652, 19.478], [2.333, 0.428, 19.062], [3.956, 2.971, 20.525], [5.824, 5.292, 24.643], [0.569, 2.885, 22.638], [9.241, 0.656, 16.898], [7.513, 8.489, 20.559], [5.822, 1.476, 23.119], [9.322, 2.849, 24.59], [2.318, 8.101, 24.588], [5.821, 0.04, 24.645], [2.322, 0.042, 24.646], [4.07, 0.362, 22.827], [7.57, 2.884, 22.635], [0.521, 1.649, 18.911], [5.833, 6.032, 19.09], [7.643, 2.946, 20.504], [0.603, 2.995, 20.499], [4.066, 8.553, 20.417], [0.582, 9.509, 15.589], [9.261, 7.95, 16.821], [0.571, 9.389, 24.218], [7.572, 9.389, 24.216], [9.322, 0.039, 24.647], [0.634, 9.51, 18.478], [2.188, 9.518, 20.606], [5.824, 9.486, 20.638], [9.247, 0.562, 19.041], [8.685, 5.21, 17.408], [7.572, 0.359, 22.829], [9.284, 5.667, 19.331], [1.828, 3.051, 17.282], [9.32, 8.098, 24.585], [0.533, 8.29, 20.534], [0.816, 4.236, 18.783], [7.573, 4.142, 24.215], [3.835, 9.728, 18.676], [9.32, 5.292, 24.645], [5.781, 2.154, 20.927], [0.572, 4.141, 24.222], [2.326, 1.612, 20.951], [5.82, 2.852, 24.587], [4.398, 4.713, 19.704], [0.572, 0.358, 22.827], [0.573, 5.606, 22.829], [2.32, 2.851, 24.592], [9.323, 6.725, 23.116], [4.062, 8.136, 22.633], [5.847, 6.97, 20.9], [4.07, 5.61, 22.828], [7.432, 5.547, 15.062], [1.966, 1.0, 14.063], [9.454, 4.179, 20.647], [2.238, 4.211, 20.886], [7.787, 7.113, 19.062], [7.1, 9.223, 15.96], [5.696, 4.764, 17.128], [3.97, 6.092, 15.343], [3.295, 3.37, 15.732], [0.532, 6.811, 19.115], [7.693, 3.004, 16.059], [3.444, 9.617, 15.23], [2.814, 4.993, 17.517], [0.43, 8.499, 17.024], [4.04, 4.791, 16.296], [8.929, 9.788, 14.837], [8.096, 8.467, 12.788], [2.11, 0.978, 16.918], [7.216, 4.683, 19.645], [7.403, 4.695, 16.399], [2.111, 0.085, 15.356], [7.66, 9.586, 18.556], [9.2, 2.086, 15.938], [7.492, 8.396, 17.322], [10.11, 10.123, 12.547], [0.051, 2.31, 12.43], [3.996, 8.193, 16.846]]}, "structure_after_r2SCAN": {"cell_angstrom": [10.5, 10.5, 30.0], "elements": "O O O O Si O O Si Si Si O O Si O O O O Si Si O O O O O Si Si O Si O O O O O Si Si Si O Si Si Si Si O O O O O O Si O O O O O O O O O O Si Si Si O O Si O O Si O O O Si O O O Hf O O Hf O O O Hf O O Hf O Hf Hf O O O O Hf Hf Hf O O O Hf Hf O O O O O O O Hf Hf Hf Hf O O Hf Hf O O O O Hf O O Hf Hf O Hf O Hf O O O Hf O O O O O O Hf O O O O O O O O O O O O O O O O V V Ca O O O V V O V V O O Ca", "tags": "0100101111100111011011101001101010000000011100100110101000010000011011102121121212222122211211122112222222111111122211111211211212121212222212111111111111111111111111111", "positions_angstrom": [[6.782, 2.084, 7.591], [9.489, 8.434, 10.609], [2.41, 1.189, 8.388], [6.141, 0.869, 5.351], [1.243, 6.462, 12.101], [6.708, 7.78, 6.619], [5.422, 7.353, 12.394], [10.453, 0.94, 11.606], [10.363, 5.301, 9.863], [6.564, 8.422, 11.941], [2.475, 3.141, 11.992], [4.824, 8.987, 5.472], [7.979, 6.825, 7.038], [4.941, 2.067, 12.063], [4.553, 6.109, 10.147], [0.91, 6.371, 10.511], [10.348, 5.186, 8.273], [2.479, 0.316, 9.792], [8.442, 7.389, 9.933], [9.706, 1.882, 7.993], [1.38, 0.771, 10.871], [1.127, 7.657, 17.002], [8.881, 5.869, 10.329], [5.014, 4.557, 7.788], [5.257, 0.72, 11.199], [10.426, 5.354, 6.657], [1.465, 5.712, 6.206], [0.92, 3.579, 11.968], [2.184, 9.286, 9.376], [2.702, 5.34, 8.483], [0.312, 3.879, 10.473], [10.083, 3.88, 6.101], [-0.335, 3.156, 16.268], [9.359, 0.531, 8.828], [7.016, 2.098, 5.978], [4.957, 0.007, 6.079], [5.346, 5.989, 5.529], [6.513, 0.741, 8.448], [1.21, 9.049, 8.111], [5.143, 7.518, 6.139], [9.977, 2.309, 6.447], [6.998, 7.872, 10.476], [8.687, 1.547, 14.5], [0.842, 5.013, 12.759], [9.336, 6.486, 6.162], [7.905, 10.429, 8.466], [3.875, 0.248, 10.552], [2.366, 6.455, 7.356], [0.948, 1.643, 6.112], [5.973, 9.949, 11.965], [6.188, 1.147, 9.959], [7.331, 5.355, 7.227], [0.242, 7.602, 12.76], [8.602, 1.874, 5.638], [4.087, 3.563, 10.022], [1.222, 7.476, 7.902], [6.362, 3.542, 5.578], [3.753, 7.246, 7.002], [2.174, 0.802, 6.792], [4.35, 6.27, 11.781], [5.979, 4.816, 6.508], [10.334, 9.829, 8.387], [5.356, 10.391, 7.677], [4.13, 4.898, 9.104], [1.809, 9.721, 6.764], [2.84, 6.765, 12.194], [4.034, 3.366, 11.651], [3.577, 0.885, 5.972], [9.367, 0.916, 10.398], [4.565, 4.746, 12.344], [9.616, 8.633, 12.195], [8.545, 7.534, 8.357], [6.991, 5.826, 23.0], [2.649, 2.532, 18.905], [1.739, 6.945, 23.297], [5.494, 7.62, 17.599], [7.306, 2.132, 19.03], [8.741, 1.693, 23.298], [8.776, 9.732, 20.601], [6.989, 8.352, 22.808], [8.75, 7.184, 21.207], [3.489, 4.361, 24.397], [3.481, 3.104, 22.814], [5.24, 8.317, 24.76], [1.739, 1.696, 23.298], [1.724, 7.216, 21.176], [5.241, 6.943, 23.292], [3.489, 9.61, 24.394], [1.742, 5.511, 24.826], [8.789, 1.866, 21.121], [3.357, 7.283, 19.141], [-0.014, 8.351, 22.81], [1.816, 5.847, 19.659], [1.767, 0.62, 19.245], [3.384, 3.182, 20.708], [5.243, 5.509, 24.82], [-0.012, 3.102, 22.815], [8.715, 0.859, 17.02], [6.94, 8.702, 20.734], [5.241, 1.694, 23.296], [8.74, 3.066, 24.768], [1.737, 8.318, 24.766], [5.24, 0.258, 24.823], [1.741, 0.26, 24.824], [3.489, 0.579, 23.004], [6.989, 3.101, 22.812], [-0.042, 1.849, 19.069], [5.267, 6.235, 19.266], [7.072, 3.152, 20.676], [0.03, 3.195, 20.673], [3.49, 8.747, 20.601], [0.095, 9.699, 15.755], [8.72, 8.164, 16.958], [-0.01, 9.607, 24.395], [6.99, 9.606, 24.393], [8.741, 0.256, 24.825], [0.092, 9.702, 18.625], [1.601, 9.728, 20.793], [5.246, 9.689, 20.808], [8.671, 0.786, 19.176], [8.107, 5.401, 17.585], [6.99, 0.577, 23.006], [8.701, 5.885, 19.517], [1.303, 3.246, 17.464], [8.739, 8.315, 24.763], [-0.044, 8.497, 20.716], [0.283, 4.428, 18.946], [6.992, 4.36, 24.393], [3.256, 9.915, 18.859], [8.739, 5.509, 24.822], [5.21, 2.371, 21.103], [-0.01, 4.358, 24.399], [1.754, 1.824, 21.124], [5.239, 3.069, 24.764], [3.834, 4.923, 19.899], [-0.01, 0.575, 23.005], [-0.008, 5.824, 23.006], [1.739, 3.068, 24.77], [8.742, 6.942, 23.293], [3.481, 8.354, 22.81], [5.27, 7.181, 21.063], [3.489, 5.828, 23.005], [6.876, 5.739, 15.236], [1.544, 1.205, 14.249], [8.89, 4.386, 20.808], [1.662, 4.421, 21.069], [7.226, 7.336, 19.222], [6.593, 9.391, 16.07], [5.174, 4.92, 17.292], [3.443, 6.242, 15.497], [2.782, 3.521, 15.917], [-0.051, 7.021, 19.291], [7.25, 3.176, 16.125], [2.944, 9.792, 15.438], [2.308, 5.18, 17.694], [-0.106, 8.684, 17.191], [3.516, 4.95, 16.468], [8.454, 9.889, 14.966], [8.037, 8.48, 12.806], [1.58, 1.169, 17.094], [6.648, 4.896, 19.839], [6.876, 4.844, 16.549], [1.629, 0.282, 15.542], [7.089, 9.8, 18.687], [8.735, 2.236, 15.988], [6.939, 8.597, 17.469], [10.051, 10.154, 12.565], [-0.016, 2.333, 12.422], [3.432, 8.339, 17.026]]}, "run_times": ["melt and quench of 2 cells with the learned potential PET-MAD, 64 runs (169 atoms): 3,159 to 12,857 s each on 4 vCPUs (AMD EPYC, Intel Xeon).", "r²SCAN relaxation, 128 runs (169 atoms): 112 to 1,063 s each on 16 vCPUs (AMD EPYC, Intel Xeon).", "HSE06 single point, 4 runs (169 atoms): 953 to 1,256 s each on 16 vCPUs (AMD EPYC, Intel Xeon)."]}